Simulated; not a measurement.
{"formula": "Bi2TiO5", "space_group": "Cmc2_1", "property": "electric field gradients and quadrupole couplings", "method": {"name": "r²SCAN", "program": "dft", "known_error": "In our tests on 74 crystals, 83 quadrupole couplings of various elements lay typically 10% from the measured ones, and within 25% four times in five, though small ones can be far off."}, "notes": ["The gradients are for atoms at rest. Vzz is the tensor's principal value of largest size. A coupling is the size of eQVzz/h, for the isotope's tabulated quadrupole moment Q (Stone, IAEA, INDC(NDS)-0833, 2021, and for Bi arXiv:2503.19488). A site's number counts its element's sites in the structure's order. The gradients are calculated with harder PAW data than usual, which can change the gradients at elements other than Bi by about a tenth.", "Spin–orbit coupling is left out, which can move the gradients at and beside Bi. In our tests it moved some heavy elements' by next to nothing, and Bi's in Bi₂Se₃ by over half.", "The remaining notes are on the crystal's structure and ground state.", "With spin–orbit coupling a gap in r²SCAN is usually too narrow, so it needn't be nearer the real one than the gap without."], "caution": "Some of these results are doubtful; see the notes after them.", "values": {"sites": {"Bi": {"Vzz_1e21_V_per_m2": -49.9, "asymmetry": 0.51, "Vzz_axis": "at 17° to its shortest bond (to O)", "isotope": "209Bi", "quadrupole_coupling_size_MHz": 509, "highest_NQR_line_MHz": 83.0}, "Ti": {"Vzz_1e21_V_per_m2": 3.74, "asymmetry": 0.6, "isotope": "49Ti", "quadrupole_coupling_size_MHz": 22.3, "highest_NQR_line_MHz": 4.6}, "O1": {"Vzz_1e21_V_per_m2": 1.27, "asymmetry": 0.5, "isotope": "17O", "quadrupole_coupling_size_MHz": 0.785, "highest_NQR_line_MHz": 0.225}, "O2": {"Vzz_1e21_V_per_m2": -2.6, "asymmetry": 0.63, "isotope": "17O", "quadrupole_coupling_size_MHz": 1.61, "highest_NQR_line_MHz": 0.453}, "O3": {"Vzz_1e21_V_per_m2": -5.03, "asymmetry": 0.82, "isotope": "17O", "quadrupole_coupling_size_MHz": 3.11, "highest_NQR_line_MHz": 0.848}}}, "structure": {"cell": {"a": 15.947, "b": 5.596, "c": 5.563}, "sites": [["Bi", "8b", 0.1693, 0.2062, 0], ["Ti", "4a", 0, 0.3085, 0.4529], ["O", "4a", 0, 0.421, 0.7652], ["O", "8b", 0.094, 0.1464, 0.3861], ["O", "8b", 0.2456, 0.03, 0.7121]], "relaxed_in": "r²SCAN", "starting_structure": "a calculated one from the Materials Project"}, "ground_state": {"method": "r²SCAN", "program": "dft", "energy_above_hull_meV_per_atom": 13, "magnetic_order": "none"}, "notes_on_the_results": {"notes": ["By Löwdin's projections, Bi's p orbital along the axis of Vzz holds 0.64 electrons, and the two across it 0.51 each on average. These counts move charge from anions to cations, so they compare only between sites with like neighbours, and to about 0.03 electron. So small an imbalance says little about the gradient.", "Where the asymmetry is near 1, Vzz's sign and axis say little.", "The remaining notes are on the crystal's structure and ground state.", "Only estimates put some other structures of this formula higher, so one may still be lower. They rest partly on a stored DFT result in the DFT code's r²SCAN+rVV10, shifted by a fit to the scale of the DFT code's r²SCAN, and partly on a structure that a learned potential relaxed, and DFT didn't.", "Without spin–orbit coupling, a wide gap in r²SCAN of an oxide of Bi is typically within about 10% of the measured edge of absorption."]}, "run_times": {"this_property": ["r²SCAN single point with electric field gradients (16 atoms, 200 k-points, 800 eV cutoff): 40 s on 4 vCPUs (AMD EPYC).", "r²SCAN single point (16 atoms, 200 k-points): 24 s on 4 vCPUs (AMD EPYC).", "Together these used 4.3 vCPU-minutes."]}}